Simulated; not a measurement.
{"formula": "NiPt2Cu4", "space_group": "P1", "property": "orbital make-up of the electronic states", "method": {"name": "r²SCAN, with Löwdin's projections of the states", "program": "our DFT code", "known_error": "In our tests on 61 crystals, our DFT code and VASP agreed within 0.05 eV on a centre and 1 point on a share nine times in ten, but another choice of orbitals often changes a share by 10 to 60% of itself, and typically moves a centre by 0.1 eV, or by 0.3 for an early metal's d and 0.7 for a metal's p."}, "notes": ["Our DFT code projects the states on free atoms' orbitals, made orthogonal by Löwdin's method, and our own script averages over energy, so counts and shares are approximate.", "A shell's centre is the mean energy of the middle 80% of its filled states, over all its element's atoms, and its marks are the means around their 10% and 90% points. Its count includes its share of the bonds, so a formally empty shell has one too.", "Energies are from the Fermi level, and states are counted down to −12 eV. A shell may have gaps between its marks, so its centre is a mean and needn't be a level. Weight in a distant band can pull a mark far out, and the centre too.", "Densities of states are of both spins, and are converged to about 5%, except beside narrow peaks and in dips. Those at the Fermi level are averaged over about 0.1 eV, so beside a steep edge they take in its tail.", "The rest of the states lies in shells that aren't named, such as most elements' outer s, or in no orbital, as between the atoms. Most metals' empty p shells aren't projected on, so their neighbours' counts and shares take in part of that weight.", "These states are calculated without spin–orbit coupling, which would split Pt 5d.", "The remaining notes are on the crystal's structure and ground state.", "r²SCAN can give a metal moments that are too large, or that the real one lacks, and can choose the wrong order."], "caution": "The crystal's structure or ground state is in some doubt; see the notes after the results.", "structure": {"cell": {"a": 5.062, "b": 6.181, "c": 6.755, "alpha": 64.25, "beta": 69.33, "gamma": 74.34}, "sites": [["Ni", "1a", 0, 0, 0], ["Ni", "1a", 0.1919, 0.7586, 0.5477], ["Pt", "1a", 0.1423, 0.5805, 0.2736], ["Pt", "1a", 0.6091, 0.4756, 0.4058], ["Pt", "1a", 0.7645, 0.0296, 0.6969], ["Pt", "1a", 0.8597, 0.4242, 0.7267], ["Cu", "1a", 0.0505, 0.1797, 0.2581], ["Cu", "1a", 0.2861, 0.1291, 0.5731], ["Cu", "1a", 0.3288, 0.3267, 0.8449], ["Cu", "1a", 0.4179, 0.7157, 0.8503], ["Cu", "1a", 0.4734, 0.9081, 0.1219], ["Cu", "1a", 0.5671, 0.2752, 0.1471], ["Cu", "1a", 0.7063, 0.8622, 0.424], ["Cu", "1a", 0.9086, 0.6125, 0.9782]], "relaxed_in": "r²SCAN", "starting_structure": "a calculated one from the Alexandria database"}, "values": {"filled_shells": {"Ni 3d": {"electrons_per_atom": 8.9, "centre_eV": -1.54, "lower_mark_eV": -3.8, "upper_mark_eV": -0.4}, "Pt 5d": {"electrons_per_atom": 9.1, "centre_eV": -3.48, "lower_mark_eV": -5.8, "upper_mark_eV": -0.8}, "Cu 3d": {"electrons_per_atom": 9.8, "centre_eV": -2.64, "lower_mark_eV": -4.3, "upper_mark_eV": -1.2}}, "states_at_the_fermi_level_per_eV_per_atom": 0.59, "mean_states_per_eV_per_atom_in_ranges_from_the_fermi_level": {"−1.5 to 0 eV": 1.5, "−0.3 to 0 eV": 0.73, "0 to 0.3 eV": 0.5, "0 to 1.5 eV": 0.36}, "shares_at_the_fermi_level_percent": {"Ni 3d": 35, "Pt 5d": 31, "Cu 3d": 16, "the rest": 19}, "states_at_the_fermi_level_per_eV_per_atom_of_its_element": {"Ni 3d": 1.44, "Pt 5d": 0.64, "Cu 3d": 0.17}}, "ground_state": {"method": "r²SCAN", "program": "our DFT code", "energy_above_hull_meV_per_atom": 81, "magnetic_order": "ferromagnetic", "kind_of_order_is_decided_in_this_method": false}, "notes_on_the_results": {"notes": ["Within 1.5 eV of the Fermi level the density of states, per eV and atom and averaged over about 0.1 eV, is highest (2.19) at the lower end of that range. Within 1.5 eV of the Fermi level it is lowest (0.29) at +1.25 eV.", "The remaining notes are on the crystal's structure and ground state.", "The magnetic order is undecided, since the lowest states are too close to rank with confidence."]}, "run_times": {"this_property": ["Our DFT code, r²SCAN single point with density of states (14 atoms, 336 k-points, 1,848-point k-mesh for the density of states, spin-polarised): 23 min on 16 vCPUs (Intel Xeon)."]}}